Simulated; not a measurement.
{"formula": "La2ScZnO", "space_group": "P4/mmm", "property": "orbital make-up of the electronic states", "method": {"name": "r²SCAN, with Löwdin's projections of the states", "program": "our DFT code", "known_error": "In our tests on 61 crystals, our DFT code and VASP agreed within 0.05 eV on a centre and 1 point on a share nine times in ten, but another choice of orbitals often changes a share by 10 to 60% of itself, and typically moves a centre by 0.1 eV, or by 0.3 for an early metal's d and 0.7 for a metal's p."}, "notes": ["Our DFT code projects the states on free atoms' orbitals, made orthogonal by Löwdin's method, and our own script averages over energy, so counts and shares are approximate.", "A shell's centre is the mean energy of the middle 80% of its filled states, over all its element's atoms, and its marks are the means around their 10% and 90% points. Its count includes its share of the bonds, so a formally empty shell has one too.", "What a shell has below the lowest energy that is counted, as in the 2s bands of N, O and F, is left out, so its count can be short.", "In our tests against measurement (in arXiv:1505.05245 and arXiv:2007.11150), r²SCAN put the d states of Zn and Cd 1.6 to 3.2 eV too high.", "Energies are from the Fermi level, and states are counted down to −12 eV, or −17 for Zn 3d. A shell may have gaps between its marks, so its centre is a mean and needn't be a level. Weight in a distant band can pull a mark far out, and the centre too.", "Densities of states are of both spins, and are converged to about 5%, except beside narrow peaks and in dips. Those at the Fermi level are averaged over about 0.1 eV, so beside a steep edge they take in its tail.", "The rest of the states lies in shells that aren't named, such as most elements' outer s, or in no orbital, as between the atoms. Most metals' empty p shells aren't projected on, so their neighbours' counts and shares take in part of that weight.", "The d shells of La and Sc are wide enough to take in part of the neighbours' states, so their weight in the filled states and at the Fermi level can be too high.", "The f shell of La is empty in the free atom, so its count is mixed in from other states, and its weight in the filled states and at the Fermi level depends much on the projection."], "caution": "The crystal's structure or ground state is in some doubt; see the notes after the results.", "values": {"filled_shells": {"La 5d": {"electrons_per_atom": 2.5, "centre_eV": -1.51, "lower_mark_eV": -5.3, "upper_mark_eV": -0.2}, "La 4f": {"electrons_per_atom": 0.1, "centre_eV": -1.76, "lower_mark_eV": -5.9, "upper_mark_eV": -0.1}, "Sc 3d": {"electrons_per_atom": 1.6, "centre_eV": -1.92, "lower_mark_eV": -6.4, "upper_mark_eV": -0.2}, "Zn 3d": {"electrons_per_atom": 10.0, "centre_eV": -6.94, "lower_mark_eV": -7.0, "upper_mark_eV": -6.9}, "O 2p": {"electrons_per_atom": 4.8, "centre_eV": -5.93, "lower_mark_eV": -6.8, "upper_mark_eV": -5.2}}, "states_at_the_fermi_level_per_eV_per_atom": 0.82, "mean_states_per_eV_per_atom_in_ranges_from_the_fermi_level": {"−1.5 to 0 eV": 0.7, "−0.3 to 0 eV": 0.8, "0 to 0.3 eV": 0.97, "0 to 1.5 eV": 0.98}, "shares_at_the_fermi_level_percent": {"La 5d": 52, "Sc 3d": 29, "La 4f": 6, "O 2p": 1, "the rest": 11}, "states_at_the_fermi_level_per_eV_per_atom_of_its_element": {"La 5d": 1.08, "La 4f": 0.13, "Sc 3d": 1.2, "Zn 3d": 0.017, "O 2p": 0.023}}, "structure": {"cell": {"a": 5.239, "c": 4.159}, "sites": [["La", "2e", 0, 0.5, 0.5], ["Sc", "1a", 0, 0, 0], ["Zn", "1c", 0.5, 0.5, 0], ["O", "1b", 0, 0, 0.5]], "relaxed_in": "r²SCAN", "starting_structure": "a calculated one from the Alexandria database"}, "ground_state": {"method": "r²SCAN", "program": "our DFT code", "energy_above_hull_meV_per_atom": 84, "magnetic_order": "ferromagnetic"}, "notes_on_the_results": {"notes": ["Within 1.5 eV of the Fermi level the density of states, per eV and atom and averaged over about 0.1 eV, is highest (1.25) at +1.00 eV. Within 1.5 eV of the Fermi level it is lowest (0.49) at −0.70 eV.", "The remaining notes are on the crystal's structure and ground state.", "DFT often gives a metal weak moments that the real one lacks, so this one's may not be real."]}, "run_times": {"this_property": ["Our DFT code, r²SCAN single point with density of states (5 atoms, 441 k-points, 2,704-point k-mesh for the density of states, spin-polarised): 18 s on 16 vCPUs (AMD EPYC)."]}}